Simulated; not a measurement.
{"formula": "NbNi15Cu4", "space_group": "P4/mmm", "property": "electric field gradients and quadrupole couplings", "method": {"name": "r²SCAN", "program": "our DFT code", "known_error": "In our tests on 74 crystals, none a known magnet or with a U, 83 quadrupole couplings lay typically 10% from the measured ones, but small ones can be far off, and in four salts with nearly degenerate d orbitals Fe's Mössbauer splittings were mostly 1.6 to 3 times too large."}, "notes": ["The gradients are for atoms at rest. Vzz is the tensor's principal value of largest size. A coupling is the size of eQVzz/h, for the isotope's tabulated quadrupole moment Q (Stone, IAEA, INDC(NDS)-0833, 2021). A site's number counts its element's sites in the structure's order.", "The gradients are those of the magnetic state, whose order, uneven filling of the orbitals or slight distortion can give a site a gradient or an asymmetry that the structure's symmetry forbids. Where it makes a site's atoms differ, the largest is given. An NQR line leaves out the hyperfine field of that order, which would split it.", "The remaining notes are on the crystal's structure and ground state.", "r²SCAN can give a metal moments that are too large, or that the real one lacks, and can choose the wrong order."], "caution": "Some of these results are doubtful; see the notes after them.", "structure": {"cell": {"a": 3.546, "c": 17.453}, "sites": [["Nb", "1a", 0, 0, 0], ["Ni", "1c", 0.5, 0.5, 0], ["Ni", "2e", 0, 0.5, 0.5], ["Ni", "2h", 0.5, 0.5, 0.2048], ["Ni", "2h", 0.5, 0.5, 0.4018], ["Ni", "4i", 0, 0.5, 0.1054], ["Ni", "4i", 0, 0.5, 0.3034], ["Cu", "2g", 0, 0, 0.2057], ["Cu", "2g", 0, 0, 0.4017]], "relaxed_in": "r²SCAN", "starting_structure": "a calculated one from the Alexandria database"}, "values": {"sites": {"Nb": {"Vzz_1e21_V_per_m2": -0.32, "asymmetry": 0.0, "isotope": "93Nb", "quadrupole_coupling_size_MHz": 2.44, "highest_NQR_line_MHz": 0.406}, "Ni1": {"Vzz_1e21_V_per_m2": -5.17, "asymmetry": 0.0, "isotope": "61Ni", "quadrupole_coupling_size_MHz": 20.3, "highest_NQR_line_MHz": 10.1}, "Ni2": {"Vzz_1e21_V_per_m2": 1.68, "asymmetry": 0.25, "isotope": "61Ni", "quadrupole_coupling_size_MHz": 6.56, "highest_NQR_line_MHz": 3.31}, "Ni3": {"Vzz_1e21_V_per_m2": 2.2, "asymmetry": 0.0, "isotope": "61Ni", "quadrupole_coupling_size_MHz": 8.62, "highest_NQR_line_MHz": 4.31}, "Ni4": {"Vzz_1e21_V_per_m2": 1.28, "asymmetry": 0.0, "isotope": "61Ni", "quadrupole_coupling_size_MHz": 5.01, "highest_NQR_line_MHz": 2.5}, "Ni5": {"Vzz_1e21_V_per_m2": -1.16, "asymmetry": 0.15, "isotope": "61Ni", "quadrupole_coupling_size_MHz": 4.54, "highest_NQR_line_MHz": 2.28}, "Ni6": {"Vzz_1e21_V_per_m2": 1.7, "asymmetry": 0.39, "isotope": "61Ni", "quadrupole_coupling_size_MHz": 6.64, "highest_NQR_line_MHz": 3.41}, "Cu1": {"Vzz_1e21_V_per_m2": 0.17, "asymmetry": 0.0, "Vzz_axis": "along c", "isotope": "63Cu", "quadrupole_coupling_size_MHz": 0.924, "highest_NQR_line_MHz": 0.462}, "Cu2": {"Vzz_1e21_V_per_m2": 0.02}}}, "ground_state": {"method": "r²SCAN", "program": "our DFT code", "energy_above_hull_meV_per_atom": 47, "magnetic_order": "ferromagnetic", "kind_of_order_is_decided_in_this_method": false}, "notes_on_the_results": {"notes": ["At Cu2, a coarser mesh of k-points changes the gradient by 53%.", "By Löwdin's projections, Cu1's d orbitals hold 9.75 electrons, and dxy + dx²−y² − (dxz + dyz)/2 − dz² is 0.00, with z along the axis of Vzz; Cu2's d orbitals hold 9.73 electrons, and dxy + dx²−y² − (dxz + dyz)/2 − dz² is 0.00, with z along the axis of Vzz. These counts move charge from anions to cations, so they compare only between sites with like neighbours, and to about 0.03 electron. A positive imbalance makes Vzz more positive, but uneven p orbitals, which aren't counted, often outweigh it.", "The gradient at Ni1, Ni2, Ni3, Ni4, Ni5 and Ni6 is less sure than the known error says. In our repeats of gradients over 0.3 × 10²¹ V/m² that passed our other checks, our DFT code's and VASP's sizes differed by over a quarter at 17 of 48 sites of Ni and 12 of 44 of Ir, against 4% of all others.", "At Nb, Ni1, Ni2, Ni3, Ni4, Ni5 and Ni6, a coarser mesh of k-points may change the gradient by up to a quarter, or by 0.04 × 10²¹ V/m² where it is small.", "At Cu2 the asymmetry comes out as 0.00, with Vzz along c, and 63Cu's coupling and highest NQR line as 0.114 and 0.057 MHz. Only Vzz is given as a value, and it shows only that the gradient is near zero, since in a metal so small a one may be mostly the k-mesh's noise.", "The remaining notes are on the crystal's structure and ground state.", "The magnetic order is undecided, since the lowest states are too close to rank with confidence."]}, "run_times": {"this_property": ["Our DFT code, r²SCAN single point with electric field gradients, 2 runs (20 atoms, spin-polarised): 3.6 min (392 k-points) and 4.5 min (900 k-points) on 16 vCPUs (Intel Xeon).", "Our DFT code, r²SCAN single point (20 atoms, 968 k-points, spin-polarised): 4.4 min on 16 vCPUs (Intel Xeon).", "Together these used 3.3 vCPU-hours."]}}